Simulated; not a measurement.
{"formula": "Na4Al3Ge3O12I", "space_group": "P-43n", "property": "Bader charges", "method": {"name": "r²SCAN, with Bader's analysis of the density", "program": "our DFT code", "known_error": "In our tests on over 100 crystals, our DFT code's and VASP's mean charges of an element differed by 0.01 e in the median, and by about 0.3 e at most, in perchlorates, where our DFT code's match a calculation with all the electrons."}, "notes": ["A Bader charge is not an oxidation state: in a salt it's usually smaller, and in an alloy it also counts how the atoms share the space.", "Our own script averages the atoms' charges, and gives any maximum of the density on a bond between two like atoms of a non-metal or metalloid to those atoms.", "The values leave out spin–orbit coupling.", "The remaining notes are on the crystal's structure and ground state.", "The gap in r²SCAN is typically 20 to 30% too narrow, by our tests.", "With spin–orbit coupling a gap in r²SCAN is usually too narrow, so it needn't be nearer the real one than the gap without."], "caution": "The crystal's structure or ground state is in some doubt; see the notes after the results.", "values": {"mean_charges_e": {"Na": 0.89, "Al": 2.58, "Ge": 2.52, "O": -1.5, "I": -0.83}, "mean_basin_volumes_Å3": {"Na": 9.5, "Al": 3.6, "Ge": 8.0, "O": 20.0, "I": 69.2}}, "structure": {"cell": {"a": 9.174}, "sites": [["Na", "8e", 0.193, 0.193, 0.193], ["Al", "6c", 0.25, 0.5, 0], ["Ge", "6d", 0.25, 0, 0.5], ["O", "24i", 0.0641, 0.3542, 0.6464], ["I", "2a", 0, 0, 0]], "relaxed_in": "r²SCAN", "starting_structure": "a measured one from the Crystallography Open Database"}, "ground_state": {"method": "r²SCAN", "program": "our DFT code", "energy_above_hull_meV_per_atom": 0, "magnetic_order": "none"}, "notes_on_the_results": {"notes": ["The remaining notes are on the crystal's structure and ground state.", "The ground state's band edges weren't searched for again with spin–orbit coupling, so its gap with that may be too wide."]}, "run_times": {"this_property": ["Our DFT code, r²SCAN single point with Bader charges (46 atoms, 54 k-points): 23 s on 16 vCPUs (AMD EPYC)."]}}